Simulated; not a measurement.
{"formula": "AlF3", "space_group": "Cmcm", "property": "point defect", "of": {"defect": "O on F's site", "site": ["F", "4c", 0, 0.0274, 0.25]}, "method": {"name": "r²SCAN supercell at one k-point, searched from several starting structures in PBEsol, relaxed in VASP, given its energies by single points in our DFT code, corrected for its size, and set against HSE06's band edges", "program": "VASP 6.6.1 for the supercells' structures, with our DFT code for their energies, our DFT code for the band edges and the permittivity, and pydefect 0.10.1 for the correction", "known_error": "Twenty-four acceptors' levels were 0.26 eV from measured ones on average, and mostly too deep; formation energies were 0.5 eV off for Schottky and Frenkel pairs, nearly all in halides, and a like calculation of neutral oxygen vacancies was 0.8 eV off. All those tests but the oxygen vacancies' had VASP's energies for the supercells, and not our DFT code's. The cells weren't relaxed again in our DFT code, which would usually change the energies only slightly. A capture's relaxation and emission peak are more sensitive to that."}, "notes": ["The remaining notes are on the crystal's structure and ground state.", "A real form can lie above another if it is made at high pressure or temperature. DFT can also misrank two forms, as r²SCAN puts rutile above anatase, and hcp Co above bcc.", "The gap of a halide in r²SCAN is typically 25 to 35% too narrow, by our tests."], "values": {"host_band_gap_eV": 10.26, "stable_charges": [1, 0, -1], "transition_levels": [{"charges": "+1/0", "above_valence_band_eV": 1.78, "below_conduction_band_eV": 8.47}, {"charges": "0/-1", "above_valence_band_eV": 5.08, "below_conduction_band_eV": 5.18}], "formation_energy_with_fermi_level_at_valence_band_top_eV": {"+1": null, "0": 2.0, "-1": 7.08}, "formation_energy_with_fermi_level_in_mid_gap_eV": 1.95, "growth_for_these_energies": {"favours_the_defect": "most", "chemical_potentials_from_elements_at_0_K_eV": {"O": -1.1, "F": -2.94}, "in_equilibrium_with": ["O₂ gas at 1000 K and 1 bar", "solid Al₂O₃ from the Materials Project"]}, "unpaired_electrons": {"+1": null, "0": 1, "-1": 0}, "capture_of_a_carrier": {"charge_before": 0, "captures": "electron", "zero_phonon_line_eV": 5.18, "relaxation_energy_eV": null, "mean_phonon_energy_meV": null, "huang_rhys_factor": null, "classical_barrier_to_nonradiative_capture_eV": null, "emission_peak_if_radiative_eV": null, "emission_width_at_300_K_eV": null}}, "structure": {"cell": {"a": 6.927, "b": 11.936, "c": 7.083}, "sites": [["Al", "4a", 0, 0, 0], ["Al", "8d", 0.25, 0.25, 0], ["F", "4c", 0, 0.0274, 0.25], ["F", "8f", 0, 0.2861, 0.0355], ["F", "8g", 0.2223, 0.7269, 0.25], ["F", "16h", 0.1841, 0.1051, 0.5313]], "relaxed_in": "r²SCAN", "starting_structure": "a measured one from the Crystallography Open Database"}, "ground_state": {"method": "r²SCAN", "program": "our DFT code", "energy_above_hull_meV_per_atom": 8, "magnetic_order": "none"}, "notes_on_the_results": {"notes": ["Charges from +1 to −1 were calculated, in a supercell of 72 atoms whose images lie 9.9 Å apart. There, at one mean-value k-point, away from Γ, VASP relaxed ten defect structures with PBEsol, and then, with r²SCAN, the best at each charge that the defect held. A relaxation stops, often at its first step in the second functional, once it is predicted to gain under 4 meV more in the first or 8 meV in the second, and that gain is counted. One that runs out of steps may have up to 50 meV left. The size correction (after Kumagai and Oba) uses a static permittivity of 4.1 to 4.3 by axis. Of three sites it is on the one that is lowest at a charge of −1, by 0.07 and 0.08 eV in PBEsol. Its other charges were started only there, and on another site its levels may differ. Of the four sites that F has, only three were calculated.", "Aligned by the mean electrostatic potential, HSE06's valence-band top lies 1.17 eV below r²SCAN's, and its conduction-band bottom 0.16 eV above r²SCAN's, whose gap is 8.92 eV with the supercell's settings. Unless it is said below, a deep level stays put while those edges move, so its depth changes by that edge's shift.", "The formation energies and levels are from single points in our DFT code with r²SCAN, at the same k-point, on the structures that VASP relaxed: the perfect cell's and the defect's at charges of +1, 0 and −1. The elements' energies are our DFT code's too, as the chemical potentials are. The structures, the spins, the orbitals that decide which states count and the relaxation that follows a capture are VASP's. So are r²SCAN's own gap and band edges above, and the energy by which the perfect crystal traps a carrier, which therefore compares only roughly with the energies here.", "At a charge of −1, it has 2 Al at 1.69 Å, where F had 2 Al at 1.80 Å. At a charge of 0, with one unpaired electron and 90% of the atoms' spin on one O, it has 2 Al at 1.84 Å, where F had 2 Al at 1.80 Å. At a charge of +1, with two unpaired electrons and 80% of the atoms' spin on one O, it has 2 Al at 1.99 Å and 2 F at 2.43 Å, where F had 2 Al at 1.80 Å and 2 F at 2.55 Å.", "At a charge of 0 the defect can capture an electron from the conduction-band bottom, which frees 5.18 eV. The energy that the atoms then give to phonons is too sensitive to the small forces that were left on the initial structure, so it isn't given, and nor is what follows from it. Any error in HSE06's gap passes into these energies.", "F₂ and O₂ are taken as no richer than at 1000 K and 1 bar, and all else is at 0 K. With the Fermi level less than 3.18 eV below the conduction-band bottom its energy is below zero, so it would form until it had pushed the Fermi level back.", "By this method, the last hole at a charge of +1 is bound hardly more deeply, if at all, than one that traps itself in the perfect crystal, which gains 1.66 eV with its self-interaction avoided. So it may belong or pass to the host, and that charge may not be stable. Each charge's spin was chosen in PBEsol, at a k-point that splits degenerate levels, so a higher one may be the true one. Only the nearest neighbours are listed, so longer bonds may be left out. HSE06 often makes so wide a gap too narrow, by a few tenths of an eV or, in the widest, by over 2 eV, so levels may lie further from one edge or both than is given, and one just inside the true gap may be missed. The edges' error also passes into the formation energies of charged states, and of those with a shallow or localised carrier.", "With two or more holes, this defect may have a lower structure than the search found, since the atoms around it can then bond or move in more ways than were tried. So the values that this is likeliest to change aren't given, and the others are for the structures that were found.", "The remaining notes are on the crystal's structure and ground state.", "The crystal lies 8 meV per atom above another structure of this formula, a measured one (COD 1000467) in space group R-3c."]}, "run_times": {"this_property": ["Our DFT code, r²SCAN single point, 5 runs: from 9 s (24 atoms, 36 k-points) to 54 s (72 atoms, 1 k-point, spin-polarised, charged cell) on 4 vCPUs, summing to 2.5 min.", "Our DFT code, HSE06 single point with band energies (24 atoms, 3×3×3 k-mesh, bands at 1 k-point): 30 s on 16 vCPUs (AMD EPYC).", "Our DFT code, r²SCAN single point with band energies (24 atoms, 84 k-points, bands at 4 k-points): 16 s on 4 vCPUs (AMD EPYC).", "Our DFT code, r²SCAN DFPT Γ-point phonons, permittivity and Born charges with their ground state (24 atoms, 36 k-points, further k-points of its own for the field's response): 34 s on 16 vCPUs (AMD EPYC).", "pydefect, finite-size charge corrections, 11 runs: 2 to 5 s each on 4 vCPUs (AMD EPYC), summing to 34 s.", "Its runs, timed or not, include those on the perfect crystal, and any on an element, but not those behind its hull of competing phases."]}}